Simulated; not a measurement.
{"formula": "CsAg3ZrTe4", "space_group": "P2_1/m", "property": "orbital make-up of the electronic states", "method": {"name": "r²SCAN+rVV10, with Löwdin's projections of the states", "program": "our DFT code", "known_error": "In our tests on 61 crystals, our DFT code and VASP agreed within 0.05 eV on a centre and 1 point on a share nine times in ten, but another choice of orbitals often changes a share by 10 to 60% of itself, and typically moves a centre by 0.1 eV, or by 0.3 for an early metal's d and 0.7 for a metal's p."}, "notes": ["Our DFT code projects the states on free atoms' orbitals, made orthogonal by Löwdin's method, and our own script averages over energy, so counts and shares are approximate.", "A shell's centre is the mean energy of the middle 80% of its filled states, over all its element's atoms, and its marks are the means around their 10% and 90% points. Its count includes its share of the bonds, so a formally empty shell has one too.", "Energies are from the valence-band top, and states are counted down to −12 eV, or −17 for Cs 5p, Zr 4d, Te 5s and Te 5p. A shell may have gaps between its marks, so its centre is a mean and needn't be a level. Weight in a distant band can pull a mark far out, and the centre too.", "The shares of the highest filled and the lowest empty state are means over any states that are degenerate with them. Those within 0.3 eV can differ, since a flatter band nearby can outweigh that state.", "The rest of the states lies in shells that aren't named, such as most elements' outer s, or in no orbital, as between the atoms. Most metals' empty p shells aren't projected on, so their neighbours' counts and shares take in part of that weight.", "The empty d shell of Cs isn't projected on, so the other atoms' shares take in part of that weight.", "These states are calculated without spin–orbit coupling, which would split Cs 5p and Te 5p.", "The remaining notes are on the crystal's structure and ground state.", "r²SCAN+rVV10 puts Cu's and Ag's filled d levels too high, so such a compound's gap is typically 0.6 to 1.1 eV too narrow, and can close."], "structure": {"cell": {"a": 6.612, "b": 8.537, "c": 11.039, "beta": 107.06}, "sites": [["Cs", "2e", 0.1821, 0.25, 0.3853], ["Ag", "2e", 0.1432, 0.25, 0.7956], ["Ag", "4f", 0.2889, 0.0226, -0.0006], ["Zr", "2e", 0.6409, 0.25, 0.7871], ["Te", "2e", 0.7873, 0.25, 0.5836], ["Te", "2e", 0.9721, 0.25, 0.0151], ["Te", "4f", 0.3914, 0.5155, 0.7655]], "relaxed_in": "r²SCAN+rVV10", "starting_structure": "a calculated one from the Open Quantum Materials Database"}, "values": {"filled_shells": {"Cs 5p": {"electrons_per_atom": 6.0, "centre_eV": -8.71, "lower_mark_eV": -8.8, "upper_mark_eV": -8.6}, "Ag 4d": {"electrons_per_atom": 9.9, "centre_eV": -4.27, "lower_mark_eV": -5.1, "upper_mark_eV": -2.7}, "Zr 4d": {"electrons_per_atom": 3.0, "centre_eV": -2.19, "lower_mark_eV": null, "upper_mark_eV": -1.0}, "Te 5s": {"electrons_per_atom": 1.8, "centre_eV": -10.92, "lower_mark_eV": -11.5, "upper_mark_eV": -7.8}, "Te 5p": {"electrons_per_atom": 4.6, "centre_eV": -2.27, "lower_mark_eV": -4.8, "upper_mark_eV": -0.7}}, "shares_within_0.3_eV_of_the_valence_band_top_percent": {"Te 5p": 77, "Ag 4d": 16, "Zr 4d": 3, "the rest": 4}, "shares_within_0.3_eV_of_the_conduction_band_bottom_percent": {"Zr 4d": 48, "Te 5p": 20, "Ag 4d": 3, "Te 5s": 2, "the rest": 27}, "shares_of_the_highest_filled_state_percent": {"Te 5p": 80, "Ag 4d": 17, "Zr 4d": 1, "the rest": 2}, "shares_of_the_lowest_empty_state_percent": {"Zr 4d": 42, "Te 5p": 19, "Te 5s": 3, "Ag 4d": 2, "the rest": 34}}, "ground_state": {"method": "r²SCAN+rVV10", "program": "our DFT code", "energy_above_hull_meV_per_atom": 16, "magnetic_order": "none"}, "notes_on_the_results": {"notes": ["Part of Zr 4d lies far down, among the s bands, which pull its lower mark down to −6.7 eV, so that isn't given as a value.", "The highest energy at which Cs 5p holds most of the states is −8.62 eV, and the next band begins 3.10 eV above that."]}, "run_times": {"this_property": ["Our DFT code, r²SCAN+rVV10 single point with density of states (18 atoms, 36 k-points, 378-point k-mesh for the density of states): 2.1 min on 16 vCPUs (Intel Xeon)."]}}